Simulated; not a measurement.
{"material": "amorphous Ge₃₆Se₃₆Te₂₈", "family": "infrared chalcogenide glasses", "design": {"base": "Te", "second": "Ge", "second_percent": 36, "third": "Se", "third_percent": 36, "fourth": null, "fourth_percent": 0}, "nominal_atomic_percent": {"Ge": 36.0, "Se": 36.0, "Te": 28.0}, "method": "One cell of this glass, which learned potentials quenched from the melt and DFT then relaxed. One cell's values scatter about the glass's. The melts were cooled under a load, which was chosen to bring six trial glasses near their measured densities. So fast a quench leaves more disorder than a real glass has, and the composition may really crystallise or unmix. VASP then calculated the cells in r²SCAN+rVV10 at one k-point, without spin. A cell counts as relaxed if no force is over 0.15 eV/Å. A learned potential proposes how the ions follow a strain or a field, and directions in which it slides are pinned. That can leave one cell's modulus a fifth too high. The moduli are Voigt's averages, an upper bound. Neighbours are counted within 0.4 Å of the sum of their covalent radii but not across four-membered rings, and their means are over the atoms. The mean bond length averages each kind of bond's median. The formation energy is from the elements' crystals and molecules, whose runs had their own cutoff and k-meshes, with no correction. The electrons' responses are plain r²SCAN's. The spectrum is of independent electrons on a finer mesh, with the empty bands raised by HSE06's shift. Tauc's line is fitted where α is 100,000 to 400,000 per cm. The index is at 1550 nm, from that spectrum alone. The index leaves out the defects' absorption, below the Tauc gap or under 0.25 eV in r²SCAN. A nearly gapless cell's index can be a fifth from the others'.", "check_against_measurements": {"summary": "Against measurements on chalcogenide films and glasses, this method's mean error, and its root-mean-square error in a change, were: density 3% low and 4% (32 cases, and 1 with no value); Young's modulus 14% low and 20% (32 cases); index 7% high and 11% (18 cases); dielectric constant κ 4% high and 24% (8 cases, and 2 with no value); Tauc gap 22% low and 29% (27 cases). Over amorphous materials of all sorts, they were 1% high and 2% for 50 bond lengths, and 1% high and 13% for 53 coordination numbers. Between like materials the Tauc gap did no better than predicting no change. There were too few cases to judge dielectric constant κ. No formation energy or thermal conductivity was compared.", "properties": {"density": {"bar": "met", "least_change_taken_as_resolved": "10%"}, "Young's modulus": {"bar": "missed, with an error in a change of 20%, against a bar of 13% and 44% for predicting no change", "least_change_taken_as_resolved": "22%"}, "refractive index": {"bar": "missed, with an error in a change of 11%, against a bar of 3.5% and 22% for predicting no change", "least_change_taken_as_resolved": "13%"}, "mean bond length": {"bar": "missed, with an error in a change of 2.7% among films, against a bar of 2% and 22% for predicting no change", "least_change_taken_as_resolved": "4%"}, "mean coordination number": {"bar": "missed, with an error in a change of 13% (15% among films), against a bar of 10% and 69% for predicting no change", "least_change_taken_as_resolved": "17%"}}, "failed": {"Tauc gap, between like materials": "an error in a change of 29%, against a bar of 9% and 24% for predicting no change"}}, "atoms_in_the_cell": {"Ge": 36, "Se": 36, "Te": 28}, "density_g_per_cm3": 4.801, "youngs_modulus_gpa": 21.465, "mean_coordination": 2.74, "mean_bond_length_angstrom": 2.504, "formation_energy_ev_per_atom": -0.098, "static_dielectric_constant": 16.665, "refractive_index": 3.163, "tauc_gap_ev": 0.938, "bulk_modulus_gpa": 15.402, "shear_modulus_gpa": 8.466, "electronic_dielectric_constant": 9.271, "hse06_gap_between_levels_at_gamma_ev": 1.213, "failures": [], "structure_from_the_learned_potential": {"cubic_cell_side_angstrom": 14.547, "positions_angstrom": {"Ge": [[6.817, 0.472, 3.376], [8.109, 4.301, 8.66], [4.922, 12.866, 6.397], [7.645, 7.119, 3.954], [12.395, 8.898, 2.142], [9.762, 8.159, 4.824], [7.189, 1.099, 7.281], [0.423, 1.426, 5.996], [2.013, 6.713, 13.015], [11.51, 2.343, 10.254], [5.976, 3.956, 13.592], [0.593, 3.684, 11.038], [9.963, 9.159, 13.812], [10.307, 5.704, 2.709], [8.168, 11.691, 11.693], [4.055, 1.933, 5.644], [1.433, 3.625, 7.122], [11.965, 0.084, 7.263], [6.019, 8.931, 6.965], [11.921, 7.103, 5.473], [4.472, 12.355, 10.295], [0.629, 10.067, 6.298], [9.303, 8.205, 8.633], [1.239, 10.913, 8.517], [3.317, 10.176, 3.842], [12.781, 3.514, 3.182], [1.731, 7.824, 5.963], [13.88, 0.687, 12.397], [8.589, 10.108, 1.127], [7.486, 13.044, 0.422], [12.225, 10.953, 8.229], [13.155, 1.327, 4.211], [1.045, 9.763, 0.597], [7.78, 1.832, 0.301], [0.482, 1.572, 1.224], [2.421, 9.148, 9.7]], "Se": [[5.64, 13.589, 1.852], [8.954, 9.557, 6.638], [13.935, 11.67, 9.74], [3.486, 4.164, 6.018], [13.815, 10.772, 1.881], [11.229, 3.79, 1.432], [2.33, 0.535, 4.859], [2.898, 7.846, 3.912], [10.49, 9.836, 3.273], [12.874, 10.515, 5.984], [5.409, 2.025, 0.298], [0.943, 1.364, 10.806], [13.431, 2.248, 14.097], [14.302, 14.203, 7.458], [11.845, 0.205, 11.287], [1.616, 11.546, 4.764], [7.984, 4.998, 3.047], [4.148, 10.05, 11.022], [7.996, 3.181, 6.564], [8.366, 3.951, 14.013], [13.511, 7.47, 3.683], [5.36, 10.598, 5.146], [1.85, 4.329, 12.974], [6.212, 6.787, 5.793], [9.815, 5.877, 8.196], [9.209, 12.312, 1.832], [11.255, 0.171, 5.004], [4.858, 1.133, 7.744], [6.878, 11.028, 13.841], [4.687, 13.735, 12.04], [11.801, 2.381, 7.917], [8.776, 1.396, 2.416], [5.523, 2.387, 3.875], [14.042, 14.414, 2.612], [1.954, 4.521, 9.295], [8.331, 0.054, 13.38]], "Te": [[0.306, 5.579, 5.79], [6.554, 12.151, 8.579], [13.243, 7.038, 7.807], [5.285, 3.221, 11.19], [0.564, 10.592, 12.669], [11.324, 4.567, 5.134], [12.645, 4.477, 11.205], [0.198, 13.237, 13.925], [0.954, 7.164, 0.797], [8.931, 2.753, 10.685], [6.028, 5.417, 9.757], [6.641, 8.742, 2.144], [11.891, 7.604, 14.476], [0.779, 3.816, 2.564], [0.569, 7.87, 11.147], [7.533, 9.085, 10.504], [11.644, 8.782, 9.634], [4.776, 5.712, 0.484], [7.69, 13.764, 5.487], [8.538, 7.406, 12.453], [4.496, 7.543, 13.041], [3.493, 7.581, 7.897], [10.426, 12.801, 8.355], [2.401, 0.321, 14.471], [7.821, 0.172, 9.62], [10.67, 11.219, 12.462], [2.718, 12.994, 8.42], [3.331, 10.836, 1.311]]}}, "structure_relaxed_by_dft": {"cubic_cell_side_angstrom": 14.618, "positions_angstrom": {"Ge": [[6.796, 0.603, 3.46], [8.348, 4.208, 8.641], [4.741, 12.94, 6.496], [7.735, 7.134, 3.859], [12.476, 8.816, 2.192], [9.868, 8.07, 4.737], [7.077, 1.032, 7.407], [0.379, 1.542, 5.889], [2.049, 6.739, 13.223], [11.657, 2.205, 10.132], [6.153, 3.994, 13.561], [0.537, 4.045, 11.158], [10.073, 9.267, 13.875], [10.441, 5.599, 2.778], [8.313, 11.953, 11.892], [3.949, 2.012, 5.667], [1.449, 3.666, 7.623], [12.074, 14.502, 7.078], [6.358, 9.113, 6.734], [12.011, 6.952, 5.492], [4.313, 12.553, 10.491], [0.626, 10.124, 6.476], [8.839, 7.813, 8.495], [1.09, 11.034, 8.724], [3.321, 10.221, 3.931], [12.82, 3.26, 3.065], [1.81, 7.904, 6.234], [14.165, 0.78, 12.234], [8.73, 10.206, 1.157], [7.648, 13.22, 0.59], [12.096, 10.831, 8.234], [13.286, 1.031, 4.031], [1.038, 9.689, 0.716], [7.954, 1.952, 0.408], [0.485, 1.449, 1.055], [2.4, 9.368, 9.936]], "Se": [[5.7, 13.837, 1.845], [8.969, 9.495, 6.47], [13.713, 11.431, 9.893], [3.501, 4.211, 6.294], [13.868, 10.712, 1.946], [11.33, 3.83, 1.312], [2.357, 0.543, 4.778], [2.91, 7.903, 4.126], [10.615, 9.837, 3.283], [12.933, 10.479, 6.032], [5.585, 2.083, 0.239], [0.974, 1.802, 10.585], [13.517, 2.192, 14.01], [14.37, 14.041, 7.059], [12.14, 0.114, 11.153], [1.679, 11.598, 4.949], [8.091, 4.988, 3.012], [3.769, 10.425, 11.53], [7.966, 3.037, 6.612], [8.528, 4.009, 14.006], [13.587, 7.361, 3.697], [5.446, 10.796, 4.937], [1.592, 4.413, 13.273], [6.296, 6.88, 5.7], [10.108, 5.608, 8.057], [9.264, 12.378, 2.07], [11.286, 14.597, 4.834], [4.724, 1.057, 7.756], [7.012, 11.258, 14.019], [4.914, 13.978, 12.127], [11.888, 2.179, 7.782], [8.825, 1.507, 2.597], [5.552, 2.53, 4.003], [14.067, 14.277, 2.253], [1.658, 5.486, 9.687], [8.657, 0.137, 13.682]], "Te": [[0.453, 5.62, 6.012], [6.305, 12.149, 8.718], [13.256, 7.042, 7.858], [5.335, 3.447, 11.149], [14.596, 10.115, 12.977], [11.554, 4.353, 5.128], [12.536, 4.402, 11.212], [0.918, 13.386, 13.146], [1.099, 7.113, 0.987], [9.053, 2.556, 10.621], [6.372, 5.546, 9.724], [6.755, 8.779, 2.067], [11.722, 7.46, 0.1], [0.755, 3.615, 2.55], [0.568, 7.871, 11.274], [7.556, 9.641, 10.706], [11.247, 8.671, 9.454], [4.977, 5.772, 0.378], [7.453, 13.785, 5.568], [8.477, 7.725, 12.51], [4.522, 7.582, 13.015], [3.661, 7.952, 8.129], [10.445, 12.826, 8.272], [2.58, 0.569, 14.374], [7.774, 0.055, 9.718], [10.841, 11.369, 12.639], [2.41, 13.244, 8.832], [3.264, 10.932, 1.397]]}}, "run_times": ["melt and quench on a learned NEP in LAMMPS, and an anneal on PET-MAD-S 1.6, 6 runs (100 atoms): 686 to 739 s each on 4 vCPUs (Intel Xeon).", "r²SCAN+rVV10 relaxation in VASP, 6 runs (100 atoms): 507 to 1,423 s each on 16 vCPUs (AMD EPYC, Intel Xeon).", "r²SCAN response to a field in VASP, 4 runs (100 atoms): 1,499 to 2,865 s each on 16 vCPUs (AMD EPYC, Intel Xeon).", "r²SCAN+rVV10 force constants in VASP, 4 runs (100 atoms): 507 to 1,142 s each on 16 vCPUs (AMD EPYC, Intel Xeon).", "r²SCAN+rVV10 elastic constants in VASP, 6 runs (100 atoms): 715 to 1,315 s each on 16 vCPUs (AMD EPYC, Intel Xeon).", "HSE06 levels in VASP, 4 runs (100 atoms): 202 to 286 s each on 16 vCPUs (AMD EPYC, Intel Xeon).", "r²SCAN optical spectrum in VASP, 4 runs (100 atoms): 506 to 719 s each on 16 vCPUs (AMD EPYC)."]}